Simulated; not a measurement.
{"formula": "C11H18N4O2S2", "space_group": "P-1", "property": "Bader charges", "method": {"name": "r²SCAN+rVV10, with Bader's analysis of the density", "program": "our DFT code", "known_error": "In our tests on over 100 crystals, our DFT code's and VASP's mean charges of an element differed by 0.01 e in the median, and by about 0.3 e at most, in perchlorates, where our DFT code's match a calculation with all the electrons."}, "notes": ["Sites are numbered by element in the order of the structure's list, and are given only where an element's atoms differ by 0.05 e or more.", "A Bader charge is not an oxidation state: in a salt it's usually smaller, and in an alloy it also counts how the atoms share the space.", "Our own script averages the atoms' charges, and gives any maximum of the density on a bond between two like atoms of a non-metal or metalloid to those atoms.", "The remaining notes are on the crystal's structure and ground state.", "In a crystal of molecules, the gap in r²SCAN+rVV10 was typically 35 to 45% narrower than by G₀W₀ in our tests."], "values": {"mean_charges_e": {"C": 0.33, "H": 0.06, "O": -0.59, "N": -0.85, "S": -0.02}, "charges_of_unlike_sites_e": {"C1": 0.38, "C2": 1.04, "C3": 0.45, "C4": 0.32, "C5": 0.37, "C6": 0.32, "C7": -0.1, "C8": -0.16, "C9": 0.35, "C10": 0.72, "C11": -0.1, "H1": 0.02, "H2": 0.05, "H3": 0.03, "H4": 0.07, "H5": 0.06, "H6": 0.04, "H7": 0.09, "H8": 0.06, "H9": 0.08, "H10": 0.1, "H11": 0.0, "H12": 0.03, "H13": 0.07, "H14": 0.06, "H15": 0.02, "H16": 0.09, "H17": 0.07, "H18": 0.08, "N1": -1.19, "N2": -1.09, "N3": -1.25, "N4": 0.15, "S1": 0.0, "S2": -0.05}, "mean_basin_volumes_Å3": {"C": 7.9, "H": 6.0, "O": 15.3, "N": 10.1, "S": 26.1}}, "structure": {"cell": {"a": 7.933, "b": 9.023, "c": 9.999, "alpha": 81.01, "beta": 82.85, "gamma": 66.6}, "sites": [["C", "2i", 0.0021, 0.1024, 0.2922], ["C", "2i", 0.0203, 0.2212, 0.0478], ["C", "2i", 0.0745, 0.8408, 0.8452], ["C", "2i", 0.1293, 0.3337, 0.8501], ["C", "2i", 0.2101, 0.5968, 0.1127], ["C", "2i", 0.2571, 0.0486, 0.4222], ["C", "2i", 0.2632, 0.4187, 0.4269], ["C", "2i", 0.284, 0.64, 0.2287], ["C", "2i", 0.2879, 0.236, 0.9392], ["C", "2i", 0.2857, 0.108, 0.1825], ["C", "2i", 0.4705, 0.3652, 0.3976], ["H", "2i", 0.0373, 0.9698, 0.3136], ["H", "2i", 0.1032, 0.8423, 0.6287], ["H", "2i", 0.0909, 0.4654, 0.8459], ["H", "2i", 0.1575, 0.3006, 0.7474], ["H", "2i", 0.1679, 0.0825, 0.5137], ["H", "2i", 0.2079, 0.4748, 0.1392], ["H", "2i", 0.2044, 0.3631, 0.3659], ["H", "2i", 0.2288, 0.3872, 0.5337], ["H", "2i", 0.3037, 0.5942, 0.0227], ["H", "2i", 0.2852, 0.7614, 0.2019], ["H", "2i", 0.3007, 0.9165, 0.4204], ["H", "2i", 0.3347, 0.9795, 0.1635], ["H", "2i", 0.3696, 0.118, 0.9035], ["H", "2i", 0.3776, 0.2984, 0.9498], ["H", "2i", 0.3794, 0.0742, 0.4268], ["H", "2i", 0.4059, 0.1349, 0.1925], ["H", "2i", 0.4635, 0.6264, 0.5161], ["H", "2i", 0.4671, 0.7595, 0.6279], ["O", "2i", 0.2774, 0.9539, 0.76], ["O", "2i", 0.2805, 0.8628, 0.976], ["N", "2i", 0.0242, 0.7091, 0.0805], ["N", "2i", 0.1613, 0.1417, 0.3026], ["N", "2i", 0.1897, 0.2119, 0.0684], ["N", "2i", 0.2164, 0.8845, 0.8624], ["S", "2i", 0.1567, 0.6381, 0.3915], ["S", "2i", 0.4792, 0.5044, 0.7478]], "relaxed_in": "r²SCAN+rVV10", "starting_structure": "a measured one from the Crystallography Open Database"}, "ground_state": {"method": "r²SCAN+rVV10", "program": "our DFT code", "energy_above_hull_meV_per_atom": 284, "magnetic_order": "none"}, "notes_on_the_results": {"notes": ["The remaining notes are on the crystal's structure and ground state.", "Its volume ends 7% smaller than in the measured structure from which it began. The calculation leaves out thermal and zero-point expansion."]}, "run_times": {"this_property": ["Our DFT code, r²SCAN+rVV10 single point with Bader charges (74 atoms, 75 k-points): 39 s on 16 vCPUs (AMD EPYC)."]}}